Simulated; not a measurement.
{"formula": "Ba2SrIrO6", "space_group": "C2/m", "property": "vacancy", "of": {"defect": "Ir vacancy", "charge": 0}, "method": {"name": "r²SCAN supercell, relaxed in a fixed cell", "program": "dft", "known_error": "In 25 pure metals the vacancy's energy was 0.3 eV from the measured one on average and up to 1.1 eV off, and five vacancies other than O's in compounds with a gap were 0.2 to 1.1 eV too low; no alloy or metallic compound was checked, and of magnetic compounds only two oxides, whose O vacancies were 0.3 and 0.9 eV too high."}, "notes": ["It is in an antiferromagnetic supercell of 80 atoms that repeats every 12.0 Å.", "In the compound the chemical potential of Ir is at most its element's, and wherever it is lower, the vacancy costs less by as much.", "Only the neutral defect was calculated, though in a crystal with a gap a charged one may cost less.", "The values leave out spin–orbit coupling.", "The remaining notes are on the crystal's structure and ground state.", "The magnetic orders were compared without spin–orbit coupling, which is strong on Ir, and can change which is lowest.", "r²SCAN can choose the wrong magnetic order, or give one to a crystal that really has none."], "caution": "The crystal's structure or ground state is in some doubt; see the notes after the results.", "values": {"formation_energy_with_its_atom_put_in_its_element_eV": 8.87, "the_same_with_no_atom_moved_eV": 12.36, "element_as": "fcc Ir (space group Fm-3m)", "change_of_net_moment_muB": 1.0}, "structure": {"cell": {"a": 10.417, "b": 6.01, "c": 6.116, "beta": 125.07}, "sites": [["Ba", "4i", 0.247, 0, 0.7421], ["Sr", "2a", 0, 0, 0], ["Ir", "2d", 0, 0.5, 0.5], ["O", "4i", 0.2787, 0, 0.2177], ["O", "8j", 0.0336, 0.2737, 0.3139]], "relaxed_in": "r²SCAN", "starting_structure": "a measured one from the Crystallography Open Database"}, "ground_state": {"method": "r²SCAN", "program": "dft", "energy_above_hull_meV_per_atom": 0, "magnetic_order": "antiferromagnetic"}, "notes_on_the_results": {"notes": ["Relaxing moves the nearest atoms: 6 O by between 0.04 Å inwards and 0.35 Å outwards. That counts only the distance from the site, and the whole move is up to 1.06 Å. The distances that shorten by 0.4 Å or more, to under 3.6 Å, are 1 Ba–O from 3.04 to 2.47 Å, 1 Ba–O from 3.20 to 2.47 Å, 3 Ba–O from 3.35 to 2.78 Å, 2 O–O from 2.72 to 1.35 Å, 1 Ba–O from 3.32 to 2.89 Å, 2 O–O from 3.39 to 2.95 Å and 3 more, which may include new bonds.", "The crystal's gap in r²SCAN is 0.74 eV, and the vacancy leaves 2.0 electrons in it, about 0.3 eV above the valence band.", "A learned potential (PET-OMat) gave DFT its first guess. It also pushed the atoms around this vacancy to look for other minima, and the lowest that it reached in that way led DFT to a higher form. Eight further starting structures for DFT had a new bond or two between the vacancy's anions, or one anion moved into the empty site. One of the first kind gave the lowest form. Also relaxed: the same site from a starting structure with bonded anions, 0.81 eV higher (its largest move is O's 0.83 Å, its shortest new contact is O–O at 1.47 Å and its highest filled level lies about 0.6 eV above the valence band); the same site from a starting structure with an anion in the empty site, 0.84 eV higher (its largest move is O's 1.93 Å and its shortest new contact is O–O at 1.41 Å); the same site from a starting structure with an anion in the empty site, 0.93 eV higher (its largest move is O's 1.97 Å and its shortest new contact is O–O at 1.41 Å); the same site from a starting structure with bonded anions, 1.17 eV higher; the same site from a starting structure with bonded anions, 1.20 eV higher; the same site from a starting structure with bonded anions, 1.24 eV higher; the same site from a pushed guess, 1.26 eV higher; the same site from the undistorted crystal, 2.50 eV higher.", "The remaining notes are on the crystal's structure and ground state.", "The crystal's relaxation began in space group R-3m with 10 atoms in the primitive cell, and didn't keep that symmetry.", "Without a U, the gap in r²SCAN of a compound with moments on an open d shell can be several times too narrow."]}, "run_times": {"this_property": ["The learned potential PET-OMat, relaxations of a supercell with a vacancy (79 atoms, 1 defect position): 2.1 min on 16 vCPUs (AMD EPYC).", "r²SCAN relaxation in a fixed cell, 11 runs (2×2×2 k-mesh, spin-polarised): from 79 s (79 atoms, 8 steps) to 3.5 min (79 atoms, 13 steps) on 16 vCPUs (AMD EPYC), summing to 25 min.", "r²SCAN single point, 7 runs (spin-polarised): from 15 s (20 atoms, 108 k-points) to 2.6 min (79 atoms, 3×3×3 k-mesh) on 16 vCPUs (AMD EPYC), summing to 7.4 min.", "r²SCAN single point (20 atoms, 32 k-points, spin-polarised): 18 s on 4 vCPUs (AMD EPYC).", "Together these used 9.2 vCPU-hours.", "Its runs, timed or not, include those on the perfect crystal, but not any shared ones behind its element's energy."]}}